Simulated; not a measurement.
{"reaction": "InCl3 + HF → InFCl2 + HCl", "what": "Exchange of Cl in indium trichloride with HF, in the gas", "about": "Each species is calculated as one uncharged molecule in vacuum, in its lowest form found, whatever its form in a real solid, liquid or vapour. Molecules are chosen to fill series, and some have never been made.", "series": ["Exchange of Cl in MCl3 with HF, in the gas", "Exchange of X in InX3 with HF, in the gas", "Exchange of Cl in InCl3 with a co-reactant, in the gas"], "method": {"program": "The DFT code, in Gaussian basis sets, with all electrons and scalar relativity (X2C).", "structures": "Shapes, conformers and spins were searched with the learned potential OrbMol-v2. The lowest few of each spin were then relaxed in PBE0-D3(BJ), which also gave the harmonic vibrations. That used x2c-TZVPPall on C and H, and the energies' basis on other atoms.", "energies": "Single points on those structures, each with a search for lower electronic states, in x2c-TZVPPall (quadruple zeta from K on) with added diffuse functions, and with no counterpoise correction. Open shells are unrestricted, and so is a singlet where that lowers it. Each species has the spin that is lowest in ωB97M-V, which is the main method. ωB97M(2) is a double hybrid.", "CCSD(T)": "On restricted Hartree–Fock orbitals, in x2c-TZVPPall, plus MP2's change on going to x2c-QZVPPall with added diffuse functions. Hf to Hg instead have cc-pwCVTZ-PP and cc-pwCVQZ-PP, with core potentials. The valence is correlated, with any shells just under it, and the rest is frozen. It isn't extrapolated to a complete basis.", "thermal_terms": "An ideal gas at 1 bar, of rigid rotors with PBE0-D3(BJ)'s unscaled harmonic vibrations. The entropy of modes under about 100 cm⁻¹ is damped by Grimme's formula. Only one conformer counts, so entropies and free energies of floppy molecules are rough. All the methods share these terms, and the spin–orbit shift.", "charges_and_bond_orders": "Intrinsic charges and spin populations come from the DFT code's own form of intrinsic atomic orbitals, and bond orders are Wiberg–Mayer indices in similar orbitals.", "spin_orbit_coupling": "Its shift is that of self-consistent two-component PBE0, in a triple-zeta basis with spin–orbit core potentials on heavy atoms. A light degenerate radical has its first-order lowering instead, and a free F, Cl or Br atom has its hydride's shift plus that lowering (an atom's from the DFT code's built-in PBE atom)."}, "check_against_measurements": "This reaction counts as unchecked, as the check had too few cases like it. On 30 measured exchange enthalpies (nearly all the mean, per ligand, of replacing all of a centre's halides, methyls or hydrides with HF or water), ωB97M-V is off by a mean of 5 kJ/mol (11%), and passes the marks that were set beforehand.", "check_of_the_search": "Of 139 random reactions that were searched again, with 2.5 times the effort and other random starts, 0 of 263 species and 2 of 32 saddles came out over 4 kJ/mol lower. The largest fall in a barrier was 41 kJ/mol (13%). The reaction enthalpies moved by a mean of 0.1 kJ/mol (0.04%). That leaves out 1 whose repeat hadn't ended.", "products_less_reactants": {"enthalpy_at_298_K_kJ_per_mol": {"ωB97M-V": 53.4, "PBE0-D3(BJ)": 58.8, "r²SCAN-D4": 50.0, "ωB97M(2)": 52.9, "CCSD(T)": 57.4}, "agreement": "The 5 values agree on its sign. They span 9 kJ/mol, or 16% of ωB97M-V's.", "its_parts_kJ_per_mol": {"ωB97M-V electronic energy": 59.2, "spin–orbit shift": 0.1, "PBE0-D3(BJ) zero-point energy": -5.2, "heating to 298 K": -0.7}, "PBE0-D3(BJ)_entropy_at_298_K_J_per_mol_K": 13, "ωB97M-V_Gibbs_energy_at_1_bar_kJ_per_mol": {"298 K": 49, "500 K": 47, "700 K": 44}, "D3(BJ)_dispersion's_part_of_PBE0's_value_kJ_per_mol": 2.8}, "barrier": {"path": "One step, in the reactant's spin, in which one molecule of the co-reactant binds to the centre, and passes a hydrogen to the leaving ligand's donor atom. No other mechanism was searched, and one may be faster. Any complex of the two reactants isn't calculated here. Where a Lewis acid meets a base such as NH3 or H2O, the barrier from their complex can be higher by 100 kJ/mol or more.", "search": "It's the lowest found in 16 tries with the learned potential OrbMol-v2, refined in ωB97M-V. It was followed downhill to both sides in ωB97M-V too.", "check_against_measurements": "This kind of step is unchecked, as the check had no such case. A check on 9 measured activation energies (of β-hydride elimination from alkyls of B, Al and Ga, and of the decay of SiH4, Si2H6 and GeH4) missed its marks, as only 5 gave a saddle in PBE0. With ωB97M-V added for such saddles, 9 of the same cases give one, and ωB97M-V is off by a mean of 10 kJ/mol (6.3%), and most on Si2H6, whose saddle lies under its products. Its changes between like molecules are 83% off, and too few are clear for a verdict.", "notes": ["PBE0-D3(BJ) gave no saddle here that could be followed down to both sides, so for this barrier the structures and vibrations of the saddle and the reactants are ωB97M-V's.", "In enthalpy the saddle lies below the separate products, so parting those takes more than this barrier."], "from_the_separate_reactants_to_the_saddle_without_tunnelling": {"enthalpy_at_298_K_kJ_per_mol": {"ωB97M-V": 5.6, "PBE0-D3(BJ)": 6.5, "r²SCAN-D4": -9.0, "ωB97M(2)": 6.3, "CCSD(T)": 12.2}, "agreement": "The 5 values disagree on its sign. They span 21 kJ/mol, or 381% of ωB97M-V's.", "its_parts_kJ_per_mol": {"ωB97M-V electronic energy": 12.7, "spin–orbit shift": 0.2, "ωB97M-V zero-point energy": -2.4, "heating to 298 K": -4.9}, "ωB97M-V_entropy_at_298_K_J_per_mol_K": -131, "ωB97M-V_Gibbs_energy_at_1_bar_kJ_per_mol": {"298 K": 45, "500 K": 72, "700 K": 100}, "D3(BJ)_dispersion's_part_of_PBE0's_value_kJ_per_mol": -4.4}, "saddle_in_ωB97M-V_with_PBE0's_charges_and_orders": {"imaginary_wavenumber_cm⁻¹": 230, "breaking": [{"bond": "F–H", "length_Å": 1.472, "order": 0.18}, {"bond": "In–Cl", "length_Å": 2.641, "order": 0.38}], "forming": [{"bond": "Cl–H", "length_Å": 1.38, "order": 0.71}, {"bond": "In–F", "length_Å": 2.03, "order": 0.43}], "moving_hydrogen's_intrinsic_charge_e": 0.3, "centre's_intrinsic_charge_e": 1.15, "atoms_Å": "In 0.000 0.000 0.000; Cl 0.464 -2.051 0.903; Cl -2.045 1.007 -0.204; Cl 1.701 1.757 0.996; F 1.337 0.586 -1.411; H 1.883 1.425 -0.331"}}, "rates": {"method": "Transition-state theory for this one path, with no tunnelling or recrossing, for a free precursor molecule in 100 Pa of the co-reactant. It's capped where the step or its reverse would outrun the collisions of hard spheres 5 Å across. Where the two bind by over about 90 kJ/mol, most of the precursor can be held as their complex, and reacts more slowly than this. It's the forward rate alone, in the high-pressure limit, so a small molecule at a reactor's pressure can be far slower, and a surface far faster. The rates aren't checked against measurements, and an error of 10 kJ/mol changes one 8-fold at 300 °C. The methods share their entropies, whose error can be tenfold too, and isn't in the spread.", "200 °C": {"log10_of_the_rate_per_s": {"ωB97M-V": 1.7, "PBE0-D3(BJ)": 1.1, "r²SCAN-D4": 2.0, "ωB97M(2)": 1.7, "CCSD(T)": 1.2}, "spread_across_methods_in_powers_of_ten": 1.0, "in_ωB97M-V": {"set_by": "the products' parting", "ΔH_kJ_per_mol": 53, "log10_of_the_prefactor_of_exp(−ΔH/RT)_per_s": 7.5}}, "300 °C": {"log10_of_the_rate_per_s": {"ωB97M-V": 2.6, "PBE0-D3(BJ)": 2.2, "r²SCAN-D4": 3.0, "ωB97M(2)": 2.5, "CCSD(T)": 2.0}, "spread_across_methods_in_powers_of_ten": 1.0, "in_ωB97M-V": {"set_by": "the saddle", "ΔH_kJ_per_mol": 5, "log10_of_the_prefactor_of_exp(−ΔH/RT)_per_s": 3.0}}, "400 °C": {"log10_of_the_rate_per_s": {"ωB97M-V": 2.7, "PBE0-D3(BJ)": 2.6, "r²SCAN-D4": 3.6, "ωB97M(2)": 2.6, "CCSD(T)": 2.2}, "spread_across_methods_in_powers_of_ten": 1.4, "in_ωB97M-V": {"set_by": "the saddle", "ΔH_kJ_per_mol": 5, "log10_of_the_prefactor_of_exp(−ΔH/RT)_per_s": 3.1}}}, "species": [{"species": "InCl3", "name": "indium trichloride", "formula": "Cl3In", "spin": "singlet", "starts_relaxed": {"by the learned potential": 16, "by DFT, until clearly higher": 3}, "in_PBE0-D3(BJ)": {"bonds_to_the_centre": [{"ligand": "Cl", "count": 3, "distances_Å": {"In–Cl": 2.294}, "bond_order": 0.93, "relaxed_force_constant_N_per_m": 232, "ligand's_intrinsic_charge_e": -0.34}], "angles_degrees": {"Cl–In–Cl": [120]}, "centre's_charge_e": {"intrinsic": 1.03, "Bader": 1.63}, "dipole_moment_D": 0.0, "highest_filled_level_eV": -9.47, "orbital_gap_eV": 6.54, "zero_point_energy_kJ_per_mol": 8.5, "entropy_at_298_K_J_per_mol_K": 336, "strongest_harmonic_infrared_bands_[cm⁻¹,km/mol]": [[100, 13], [396, 140]], "atoms_Å": "In 0.000 0.000 0.000; Cl 0.502 -2.234 0.143; Cl -2.055 0.668 -0.773; Cl 1.552 1.567 0.632"}}, {"species": "HF", "name": "hydrogen fluoride", "formula": "HF", "smiles": "F", "spin": "singlet"}, {"species": "InFCl2", "name": "dichlorofluoroindium", "formula": "Cl2FIn", "spin": "singlet", "starts_relaxed": {"by the learned potential": 16, "by DFT, until clearly higher": 3}, "in_PBE0-D3(BJ)": {"bonds_to_the_centre": [{"ligand": "F", "count": 1, "distances_Å": {"In–F": 1.927}, "bond_order": 0.64, "relaxed_force_constant_N_per_m": 360, "ligand's_intrinsic_charge_e": -0.59}, {"ligand": "Cl", "count": 2, "distances_Å": {"In–Cl": 2.287}, "bond_order": 0.95, "relaxed_force_constant_N_per_m": 238, "ligand's_intrinsic_charge_e": -0.34}], "angles_degrees": {"Cl–In–Cl": [125], "Cl–In–F": [118]}, "centre's_charge_e": {"intrinsic": 1.26, "Bader": 1.77}, "dipole_moment_D": 1.02, "highest_filled_level_eV": -9.65, "orbital_gap_eV": 6.61, "zero_point_energy_kJ_per_mol": 10.2, "entropy_at_298_K_J_per_mol_K": 337, "strongest_harmonic_infrared_bands_[cm⁻¹,km/mol]": [[117, 49], [364, 8], [406, 73], [614, 86]], "atoms_Å": "In 0.000 0.000 0.000; F 0.511 -1.178 -1.437; Cl -0.001 2.247 -0.423; Cl -0.561 -0.954 2.001"}}, {"species": "HCl", "name": "hydrogen chloride", "formula": "HCl", "smiles": "Cl", "spin": "singlet"}], "run_times": ["search over shapes, conformers and spins, with the learned potential OrbMol-v2, 4 runs (2 to 4 atoms): 9 to 22 s each on 4 vCPUs (AMD EPYC).", "PBE0-D3(BJ) relaxations and vibrations, in the DFT code, 4 runs (2 to 4 atoms): 4 to 149 s each on 4 vCPUs (AMD EPYC).", "single points in four functionals, with PBE0's charges and bond orders, in the DFT code, 7 runs (2 to 6 atoms): 6 to 92 s each on 4 vCPUs (AMD EPYC).", "PBE0 single points without and with spin–orbit coupling, in the DFT code, 7 runs (2 to 6 atoms): 3 to 13 s each on 4 vCPUs (AMD EPYC).", "CCSD(T) in a triple-zeta basis, and MP2 in a quadruple-zeta one, in the DFT code, 4 runs (4 to 6 atoms): 11 to 40 s each on 8 vCPUs (AMD EPYC).", "CCSD(T) in a triple-zeta basis, and MP2 in a quadruple-zeta one, in the DFT code, 3 runs (2 atoms): 3 s each on 4 vCPUs (AMD EPYC).", "search for the saddle point, with the learned potential OrbMol-v2 (6 atoms): 44 s on 4 vCPUs (AMD EPYC).", "PBE0-D3(BJ) saddle search and vibrations, in the DFT code (6 atoms): 283 s on 4 vCPUs (AMD EPYC).", "ωB97M-V saddle search, relaxations and vibrations, in the DFT code (6 atoms): 420 s on 8 vCPUs (AMD EPYC)."]}